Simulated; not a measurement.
{"material": "amorphous SiO₂/largely crystalline HfO₂ with an oxide layer of 75% Ti and 25% Pm", "family": "dipole layers between amorphous silica and largely crystalline hafnia", "design": {"dopant": "Ti", "codopant": "Pm", "share": 25}, "added_cations_1e14_per_cm2": {"Pm": 1.81, "Ti": 5.44}, "method": "Learned potentials made this structure. NEP89 quenched the two films, and PET-MAD relaxed them, and then, with every mass set to 25 u, melted the middle of the stack at 5000 K, held it at 3200 K for 4.5 ps, cooled it to 1400 K in 9 ps and then to 100 K, and relaxed it. r²SCAN in our DFT code at 500 eV (PAW, Γ point, dipole correction) then relaxed it for up to 12 steps, towards 0.12 eV/Å. Atoms tagged 0 stayed where the potentials put them, and those tagged 2 moved as one body. The undoped stacks' and crystalline oxides' values were calculated beforehand in our DFT code, with the same PAW files. A threshold shift is the vacuum step of a blank, which is the same stack with a layer of HfO₂, less this stack's. The learned potential is poor for open 4f shells, so it melted La in place of Pm, and only the DFT relaxation tells the two apart. There Pm is trivalent, with its 4f electrons held in the core, so their levels are left out of the gap.", "check_against_measurements": "This method missed its check: for six elements, differences between mean shifts were 0.32 V off, where 0.25 was allowed and predicting no change gives 0.44. That supports a large change's direction, and not its size. The other quantities are unchecked. No measured shift was compared for Pm. Measured with Ti alone, in other stacks: about +0.25 V for 1 nm of its oxide (Maeng et al., Applied Physics Letters 96, 082905, 2010).", "limits": "There is no silicon channel, gate metal or fixed charge, and the layer was put at the interface by hand. The potentials have no explicit long-range electrostatics. PET-MAD's energies favour large dipoles more than r²SCAN's do, so it probably exaggerates differences between layers. The slab's free faces can set its gap. The melt's height is fixed by an assumed volume for each oxide, which the added thickness mostly repeats.", "note": "This is one small glass. Its step scatters from glass to glass by 0.6 to 1.2 V, depending on the layer, so only the mean of many is a prediction. A state's shares are as our DFT code divides it among the atoms, and another division would give other shares.", "caution": "Some of these results are doubtful; see the notes after them.", "zero_of_the_shifts": "The blank only adds HfO₂ to HfO₂, which should shift nothing, yet its vacuum step lies 0.26 ± 0.05 V from that of the stack with no layer, for an unknown cause. So the zero of these shifts is unsure by about that much, and those from the blank were mostly more negative than the measured ones. This layer's mean shift is negative from the blank and positive from the stack with no layer, so the calculation doesn't show which way it moves a threshold.", "threshold_shift_of_all_cells_V": {"mean": -0.133, "standard_error": 0.073, "cells": 127, "mean_from_the_stack_with_no_layer": 0.135}, "r2SCAN": {"vacuum_step_hafnia_less_silica_eV": -1.98, "slab_gap_eV": 3.524, "highest_filled_state_shares": {"O": 0.95, "Si": 0.02, "Hf": 0.02, "Ti": 0.02, "Pm": 0.0}, "lowest_empty_state_shares": {"O": 0.24, "Si": 0.0, "Hf": 0.05, "Ti": 0.7, "Pm": 0.01}, "threshold_shift_V": 0.122, "largest_force_left_eV_per_angstrom": 0.123, "dopants": {"Pm": {"effective_coordination_number": 5.34, "oxygen_bond_angstrom": 2.397, "share_of_its_oxygens_on_Si": 0.15, "share_of_its_oxygens_on_Hf": 0.54}, "Ti": {"effective_coordination_number": 4.32, "oxygen_bond_angstrom": 1.869, "share_of_its_oxygens_on_Si": 0.33, "share_of_its_oxygens_on_Hf": 0.42}}, "Si_O_Si_bridges": 43, "oxygens_on_one_Si": 10, "O_O_bonds": 0}, "structure_from_the_learned_potentials": {"cell_angstrom": [10.5, 10.5, 29.0], "elements": "O O Si O Si O O O O O Si Si O O O O O O O Si O O Si O O O O O Si O O O O Si O Si O Si O O Si O O O Si O O O Si O Si Si Si Si Si O O O O O O O O O Si Si Si Si O Si O Si Hf O O O Hf Hf O O O O O O Hf Hf O O O O O O O O O O O O O O O Hf Hf O O Hf Hf O O Hf Hf O O O Hf O O Hf Hf Hf O Hf O O O O O Hf O O Hf Hf O Hf O O O O Hf Hf O O Hf Hf Ti Pm Pm O O O O O Ti Ti O Ti Ti O O O O O O Ti O O O", "tags": "00010011011110000011101100110101000001010110010010111111110011111000000011221221212122212111122122222211211112222122112211212112221121111212111211111111111111111111111", "positions_angstrom": [[3.497, 2.172, 6.205], [4.709, 10.22, 8.532], [0.591, 2.062, 8.567], [7.941, 4.544, 10.598], [2.102, 1.363, 6.215], [1.678, 7.81, 5.107], [0.772, 2.011, 10.17], [4.172, 4.752, 12.885], [9.574, 1.588, 8.223], [7.352, 2.525, 9.149], [6.783, 3.931, 9.637], [9.69, 6.704, 11.467], [5.446, 3.927, 10.594], [1.025, 2.388, 5.549], [9.637, 4.157, 6.298], [4.038, 8.484, 5.759], [7.383, 0.137, 8.174], [5.687, 0.768, 6.365], [9.876, 2.608, 18.082], [4.928, 5.183, 11.525], [2.774, 6.81, 14.265], [10.448, 8.305, 8.84], [4.522, 1.008, 9.48], [10.437, 5.992, 10.183], [1.365, 6.654, 7.487], [8.922, 6.267, 7.918], [8.598, 7.464, 10.454], [2.394, 7.92, 9.74], [2.509, 8.99, 5.865], [9.514, 9.916, 12.762], [2.26, 10.498, 5.34], [3.056, 0.975, 10.065], [4.19, 7.248, 8.136], [8.236, 1.189, 9.042], [9.948, 6.637, 5.572], [6.011, 10.142, 7.506], [7.526, 5.428, 5.878], [3.957, 7.484, 9.737], [5.747, 3.474, 6.28], [7.01, 9.494, 11.966], [4.978, 2.168, 6.819], [1.612, 9.274, 13.476], [8.946, 5.826, 12.598], [4.911, 2.234, 8.462], [9.001, 5.64, 6.426], [6.477, 3.405, 15.693], [5.216, 6.1, 6.24], [1.629, 1.094, 7.763], [7.605, 5.048, 12.108], [0.963, 3.523, 7.926], [5.5, 9.698, 11.444], [9.547, 6.992, 9.189], [8.183, 0.124, 12.096], [1.713, 0.942, 10.952], [6.39, 4.812, 16.472], [4.032, 6.103, 10.561], [4.992, 8.496, 10.471], [0.958, 9.992, 10.988], [6.573, 4.87, 8.332], [2.074, 9.091, 7.418], [6.278, 5.985, 12.01], [5.535, 0.678, 10.706], [7.266, 3.855, 13.111], [4.418, 9.792, 12.637], [0.447, 9.253, 12.343], [6.244, 4.941, 6.725], [4.938, 7.596, 6.767], [1.471, 7.997, 8.413], [6.199, 8.6, 7.04], [1.042, 6.544, 5.888], [1.518, 5.007, 5.605], [0.704, 3.779, 6.324], [9.8, 9.122, 19.703], [2.814, 10.489, 18.318], [6.372, 6.568, 22.078], [9.872, 4.044, 21.888], [6.445, 3.591, 19.829], [8.122, 5.452, 22.37], [8.118, 9.331, 23.824], [8.029, 10.436, 19.935], [6.372, 4.043, 21.886], [8.088, 5.169, 20.079], [2.872, 6.567, 22.079], [5.631, 9.777, 18.056], [4.621, 5.453, 22.37], [1.12, 0.205, 22.356], [8.125, 6.892, 23.89], [6.511, 1.947, 18.6], [9.871, 1.324, 22.07], [9.951, 0.032, 18.206], [9.527, 7.911, 17.962], [8.299, 2.683, 20.024], [4.623, 5.192, 20.234], [4.619, 9.332, 23.828], [4.622, 6.892, 23.893], [3.314, 9.362, 15.437], [6.369, 9.295, 21.874], [4.62, 4.078, 23.839], [9.872, 6.57, 22.068], [4.619, 1.636, 23.885], [9.872, 9.298, 21.872], [6.372, 8.042, 23.46], [1.14, 1.227, 18.427], [1.31, 1.841, 16.402], [2.872, 9.293, 21.874], [8.236, 6.466, 18.469], [9.956, 3.867, 19.77], [1.181, 2.667, 19.87], [8.048, 1.021, 16.727], [1.12, 5.452, 22.369], [9.872, 8.04, 23.455], [1.122, 4.079, 23.841], [1.121, 1.636, 23.887], [4.626, 10.375, 20.283], [2.872, 8.041, 23.461], [2.871, 1.319, 22.068], [10.057, 5.254, 18.223], [3.16, 2.347, 16.03], [9.872, 2.786, 23.468], [6.371, 2.785, 23.466], [1.185, 6.636, 16.36], [4.651, 1.157, 18.694], [8.12, 4.078, 23.842], [5.942, 4.645, 18.084], [2.87, 4.043, 21.885], [8.135, 7.894, 20.062], [4.592, 7.841, 20.074], [4.62, 0.203, 22.354], [1.117, 6.891, 23.89], [6.371, 1.32, 22.072], [4.578, 6.402, 18.607], [2.913, 3.832, 19.795], [8.121, 1.636, 23.888], [2.854, 9.066, 19.741], [1.085, 10.448, 20.215], [0.207, 7.668, 12.217], [1.058, 7.968, 19.752], [1.12, 9.331, 23.827], [1.278, 6.519, 18.352], [8.121, 0.206, 22.355], [8.522, 0.68, 10.586], [3.042, 7.712, 18.121], [6.344, 8.892, 19.776], [2.871, 2.785, 23.464], [3.737, 5.406, 14.546], [0.134, 4.096, 16.126], [8.71, 9.492, 16.064], [7.813, 5.592, 16.603], [1.17, 5.206, 20.229], [4.622, 2.659, 20.139], [3.111, 2.514, 18.148], [5.095, 5.673, 15.896], [1.812, 8.16, 15.306], [8.366, 1.365, 18.456], [0.324, 9.026, 15.587], [3.086, 0.03, 13.565], [7.641, 2.648, 14.388], [2.857, 5.181, 18.268], [6.385, 7.31, 18.293], [9.274, 3.104, 14.781], [7.725, 1.151, 13.273], [2.099, 1.211, 12.476], [3.714, 1.455, 14.387], [5.005, 9.844, 16.274], [4.76, 1.162, 16.618], [2.631, 4.151, 15.35], [6.382, 9.375, 15.391]]}, "structure_after_r2SCAN": {"cell_angstrom": [10.5, 10.5, 29.0], "elements": "O O Si O Si O O O O O Si Si O O O O O O O Si O O Si O O O O O Si O O O O Si O Si O Si O O Si O O O Si O O O Si O Si Si Si Si Si O O O O O O O O O Si Si Si Si O Si O Si Hf O O O Hf Hf O O O O O O Hf Hf O O O O O O O O O O O O O O O Hf Hf O O Hf Hf O O Hf Hf O O O Hf O O Hf Hf Hf O Hf O O O O O Hf O O Hf Hf O Hf O O O O Hf Hf O O Hf Hf Ti Pm Pm O O O O O Ti Ti O Ti Ti O O O O O O Ti O O O", "tags": "00010011011110000011101100110101000001010110010010111111110011111000000011221221212122212111122122222211211112222122112211212112221121111212111211111111111111111111111", "positions_angstrom": [[3.497, 2.172, 6.205], [4.709, 10.22, 8.532], [0.591, 2.062, 8.567], [7.997, 4.582, 10.524], [2.102, 1.363, 6.215], [1.678, 7.81, 5.107], [0.763, 2.014, 10.162], [4.172, 4.897, 12.844], [9.574, 1.588, 8.223], [7.351, 2.519, 9.153], [6.811, 3.938, 9.626], [9.743, 6.703, 11.473], [5.485, 3.948, 10.593], [1.025, 2.388, 5.549], [9.637, 4.157, 6.298], [4.038, 8.484, 5.759], [7.383, 0.137, 8.174], [5.687, 0.768, 6.365], [9.857, 3.163, 17.716], [4.996, 5.229, 11.5], [2.906, 7.219, 14.184], [10.448, 8.305, 8.84], [4.52, 1.015, 9.473], [10.48, 6.008, 10.176], [1.365, 6.654, 7.487], [8.922, 6.267, 7.918], [8.64, 7.473, 10.482], [2.415, 7.94, 9.735], [2.509, 8.99, 5.865], [9.552, 9.878, 12.804], [2.26, 10.498, 5.34], [3.074, 0.983, 10.121], [4.19, 7.248, 8.136], [8.236, 1.189, 9.042], [9.948, 6.637, 5.572], [6.011, 10.142, 7.506], [7.526, 5.428, 5.878], [3.987, 7.527, 9.73], [5.747, 3.474, 6.28], [7.014, 9.616, 12.044], [4.978, 2.168, 6.819], [1.586, 9.404, 13.566], [9.003, 5.786, 12.575], [4.911, 2.234, 8.462], [9.001, 5.64, 6.426], [6.43, 3.884, 15.421], [5.216, 6.1, 6.24], [1.629, 1.094, 7.763], [7.67, 4.999, 12.062], [0.963, 3.523, 7.926], [5.533, 9.757, 11.416], [9.556, 6.987, 9.194], [8.248, 0.188, 12.141], [1.693, 0.956, 10.952], [6.365, 5.27, 16.201], [4.108, 6.144, 10.532], [5.051, 8.53, 10.46], [0.997, 9.97, 10.997], [6.573, 4.87, 8.332], [2.074, 9.091, 7.418], [6.365, 5.978, 12.012], [5.583, 0.718, 10.66], [7.295, 3.714, 12.917], [4.383, 9.884, 12.543], [0.507, 9.247, 12.364], [6.244, 4.941, 6.725], [4.938, 7.596, 6.767], [1.471, 7.997, 8.413], [6.199, 8.6, 7.04], [1.042, 6.544, 5.888], [1.518, 5.007, 5.605], [0.704, 3.779, 6.324], [9.681, 9.646, 19.307], [2.78, 10.998, 17.981], [6.302, 7.074, 21.713], [9.802, 4.551, 21.523], [6.414, 4.079, 19.502], [8.052, 5.958, 22.005], [8.048, 9.837, 23.459], [7.954, 10.938, 19.577], [6.302, 4.549, 21.521], [8.038, 5.655, 19.724], [2.802, 7.073, 21.714], [5.625, 10.278, 17.757], [4.551, 5.959, 22.005], [1.05, 0.711, 21.991], [8.055, 7.398, 23.525], [6.486, 2.434, 18.271], [9.801, 1.83, 21.705], [9.838, 0.619, 17.847], [9.259, 8.579, 17.511], [8.286, 3.151, 19.662], [4.554, 5.698, 19.862], [4.549, 9.838, 23.463], [4.552, 7.398, 23.528], [3.588, 9.735, 15.246], [6.299, 9.802, 21.509], [4.55, 4.584, 23.474], [9.802, 7.076, 21.703], [4.55, 2.143, 23.52], [9.802, 9.804, 21.507], [6.302, 8.548, 23.095], [1.097, 1.723, 18.087], [1.274, 2.24, 16.051], [2.802, 9.799, 21.509], [8.179, 7.006, 18.073], [9.9, 4.395, 19.415], [1.136, 3.177, 19.513], [8.045, 1.67, 16.274], [1.051, 5.959, 22.004], [9.802, 8.546, 23.09], [1.052, 4.585, 23.476], [1.051, 2.142, 23.522], [4.561, 10.849, 19.932], [2.802, 8.548, 23.096], [2.801, 1.825, 21.703], [9.986, 5.788, 17.883], [3.136, 2.698, 15.672], [9.802, 3.292, 23.103], [6.301, 3.291, 23.101], [1.035, 6.95, 16.059], [4.616, 1.642, 18.359], [8.05, 4.584, 23.477], [5.925, 5.106, 17.805], [2.8, 4.549, 21.52], [8.093, 8.378, 19.745], [4.434, 8.33, 19.616], [4.55, 0.709, 21.989], [1.047, 7.397, 23.525], [6.301, 1.826, 21.707], [4.513, 6.862, 18.169], [2.893, 4.298, 19.445], [8.051, 2.142, 23.523], [2.761, 9.561, 19.355], [1.002, 10.947, 19.831], [0.265, 7.661, 12.249], [0.955, 8.48, 19.326], [1.05, 9.837, 23.462], [1.233, 6.943, 18.059], [8.051, 0.712, 21.99], [8.552, 0.7, 10.608], [2.913, 8.193, 17.577], [6.268, 9.337, 19.445], [2.801, 3.291, 23.099], [3.743, 5.768, 14.403], [0.223, 4.562, 15.874], [9.025, 10.223, 15.603], [7.756, 6.079, 16.285], [1.109, 5.713, 19.871], [4.582, 3.141, 19.799], [3.071, 2.988, 17.782], [5.03, 6.167, 15.784], [1.994, 8.544, 15.452], [8.321, 1.913, 18.102], [0.767, 9.648, 15.95], [3.112, 0.194, 13.495], [7.736, 2.826, 14.452], [2.796, 5.638, 17.922], [6.308, 7.776, 18.001], [9.277, 3.576, 14.639], [8.024, 1.202, 13.401], [1.935, 1.293, 12.484], [3.78, 1.717, 14.096], [5.262, 10.354, 15.945], [4.823, 1.658, 16.31], [2.564, 4.53, 15.156], [6.742, 9.801, 15.263]]}, "notes_on_the_results": {"known_limit": "Where our DFT code holds a lanthanide's 4f shell in the core, it uses pslibrary's PAW files with an added f projector. That projector was set by agreement with VASP, so a repeat in VASP isn't wholly independent. "}, "run_times": ["melt and quench of 2 cells with the learned potential PET-MAD, 64 runs (167 atoms): 2,032 to 8,424 s each on 4 vCPUs (AMD EPYC, Intel Xeon).", "r²SCAN relaxation in our DFT code, 128 runs (167 atoms): 123 to 1,285 s each on 16 vCPUs (AMD EPYC, Intel Xeon).", "HSE06 single point in our DFT code, 4 runs (167 atoms): 502 to 1,219 s each on 16 vCPUs (AMD EPYC, Intel Xeon)."]}